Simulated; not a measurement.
{"title": "C in place of Si, by its depth in Si(001)-2×1, with its top layer of Sb", "sort": "surface segregation", "process": "epitaxy on Si from the vapour, or its doping, pretreatment or contamination", "equation": "C (deep) + Si (shallow) → C (shallow) + Si (deep)", "surface": "Si(001)-2×1, with its top layer of Sb: rows of dimers, eight to a cell. It is clean.", "series": [{"series": "surface segregation, as the top layers change (dopant: C; crystal: Si; face: (001)-2×1; cover: none)", "what_changes": "the top layers", "here": "with its top layer of Sb, where the dopant replaces only Si, whose outermost layer is the buried second one"}, {"series": "surface segregation, as the dopant changes (crystal: Si; face: (001)-2×1; cover: none; top layers: with its top layer of Sb; where the dopant replaces only Si, whose outermost layer is the buried second one)", "what_changes": "the dopant", "here": "C"}], "method": {"slab": "The slab has 14 atomic layers, and was built at the bulk's r²SCAN+rVV10 lattice constants. Its lowest two layers are held, as is the underside's ending of H. The top's reconstruction and cover were chosen, and weren't tested against others. The dopant was relaxed from the lattice's sites. No other form, such as an interstitial, was searched for. For this record DFT relaxed all but the 64 held atoms of the slab's 256 (Si₂₀₇Sb₁₆CH₃₂), in a periodic cell of 15.37 by 15.37 Å at 90° (2.36 nm²) that is 32.5 Å high.", "dft": "Plane-wave PAW DFT in our DFT code, with a cutoff of 510 eV (around which the plane waves fade out), the single k-point (0.25, 0.25), Gaussian smearing of 0.02 eV and a dipole correction. Structures were converged on r²SCAN+rVV10's own forces, to 0.03 eV/Å unless a doubt says otherwise, by our optimiser, in which a learned potential only chooses the next point. Each energy is then a single point with a search for lower electronic states, magnetic ones included. The values in HSE06-D3(BJ), rev-vdW-DF2, RPBE and ωB97M-V are such single points on r²SCAN+rVV10's structures, and not those methods' own minima or saddles. RPBE has no dispersion term, so can put a state that dispersion binds, as it does a large adsorbed molecule, far too high.", "search": "Each slab was relaxed by DFT from the built lattice, with no search for rebuilt forms, so a lower form may exist."}, "known_errors": ["This sort of step missed our check against measurements. Against 6 measured segregation enthalpies on Si(001) and Ge(001), r²SCAN+rVV10 was off by 0.29 eV on average (53% of their mean size), and too low in 4. On the same structures the error was 0.30 eV (53%) in HSE06-D3(BJ), 0.26 eV (47%) in rev-vdW-DF2, 0.28 eV (51%) in RPBE. Of 9 differences over 0.3 eV between those cases, r²SCAN+rVV10 had the right sign in 8, and was off by 0.39 eV (72%) on average. The references are all one laboratory's, from growth that may not have reached equilibrium, and no compound was checked.", "On our structures, mostly of non-metals, VASP's single points repeated 133 of r²SCAN+rVV10's barriers to 0.008 eV on average (1% of their mean size), and 159 reaction energies to 0.012 eV (1%). A finer k-mesh moved such values by under 0.01 eV on average (under 1%), and by 0.17 eV at most.", "Segregation energies can depend more on the k-mesh than that average, where the dopant gives a carrier. A dopant can also give its carrier to the surface's own states, and its energy then needn't have levelled off by the deep reference's layer.", "Energies are electronic ones, extrapolated to no smearing, with no zero-point, thermal or entropy terms and no spin–orbit coupling. They hold for this slab and coverage, and the slab's size wasn't varied for this case."], "doubts": ["Some of these results are doubtful; see the notes after them."], "values": [{"quantity": "segregation energy to the second atomic layer", "definition": "The neutral slab's energy with the C atom there, less that with it in the ninth atomic layer, so it's negative where the shallower site is favoured. There is one C atom to 236 Å² of the face, so neither state is the dilute bulk's.", "eV": {"r²SCAN+rVV10": -0.02, "HSE06-D3(BJ)": -0.01, "rev-vdW-DF2": -0.01, "RPBE": -0.05, "ωB97M-V": 0.1}, "agreement": "The slab's 4 methods with dispersion lie on both sides of zero, and span 0.12 eV."}, {"quantity": "segregation energy to the third atomic layer (between the dimer rows)", "definition": "As for the value before, at this site.", "eV": {"r²SCAN+rVV10": 0.29, "HSE06-D3(BJ)": 0.29, "rev-vdW-DF2": 0.24, "RPBE": 0.24, "ωB97M-V": 0.35}, "agreement": "The slab's 4 methods with dispersion agree on the sign, and span 0.11 eV, or 38% of r²SCAN+rVV10's value. RPBE, without dispersion, has the same sign as r²SCAN+rVV10."}, {"quantity": "segregation energy to the third atomic layer (under a dimer row)", "definition": "As for the value before, at this site.", "eV": {"r²SCAN+rVV10": -0.67, "HSE06-D3(BJ)": -0.72, "rev-vdW-DF2": -0.6, "RPBE": -0.62, "ωB97M-V": -0.75}, "agreement": "The slab's 4 methods with dispersion agree on the sign, and span 0.15 eV, or 22% of r²SCAN+rVV10's value. RPBE, without dispersion, has the same sign as r²SCAN+rVV10."}, {"quantity": "segregation energy to the fourth atomic layer (between the dimer rows)", "definition": "As for the value before, at this site.", "eV": {"r²SCAN+rVV10": 0.17, "HSE06-D3(BJ)": 0.18, "rev-vdW-DF2": 0.14, "RPBE": 0.15, "ωB97M-V": 0.22}, "agreement": "The slab's 4 methods with dispersion agree on the sign, and span 0.08 eV, or 47% of r²SCAN+rVV10's value. RPBE, without dispersion, has the same sign as r²SCAN+rVV10."}, {"quantity": "segregation energy to the fourth atomic layer (under a dimer row)", "definition": "As for the value before, at this site.", "eV": {"r²SCAN+rVV10": -0.43, "HSE06-D3(BJ)": -0.47, "rev-vdW-DF2": -0.39, "RPBE": -0.39, "ωB97M-V": -0.48}, "agreement": "The slab's 4 methods with dispersion agree on the sign, and span 0.09 eV, or 21% of r²SCAN+rVV10's value. RPBE, without dispersion, has the same sign as r²SCAN+rVV10."}, {"quantity": "segregation energy to the sixth atomic layer", "definition": "As for the value before, at this site.", "eV": {"r²SCAN+rVV10": -0.04, "HSE06-D3(BJ)": -0.04, "rev-vdW-DF2": -0.04, "RPBE": -0.03, "ωB97M-V": -0.03}, "agreement": "The slab's 4 methods with dispersion agree on the sign, and span 0.01 eV."}], "states": {"about": "All of these are r²SCAN+rVV10's, unless a key names another method. An atom's number is its place in the cell, and a bonded neighbour is any atom within about 1.3 times the sum of the covalent radii, which at a saddle can be a mere contact. Bader's charges are left out where their basins were doubtful, and on a slab with covalent bonds between like atoms, where their signs can mislead. Löwdin's are on another scale, and are too positive by the electrons that their orbitals miss, as their mean shows. A slab's gap and edges are those of the whole thin slab at its k-points, surface states and underside included, so they aren't the material's own. Those points omit Γ, so they can overstate even the slab's gap, and serve only to compare states. The dipole is the whole cell's, and is positive where its positive end is on top.", "each": [{"state": "C in the second atomic layer", "formula": "Si₂₀₇Sb₁₆CH₃₂", "forms_relaxed_by_dft": 4, "bonded_neighbours_Å": {"C23": "Si39 1.91, Si38 1.95, Sb11 2.28, Sb7 2.28"}, "loewdin_charges_e": {"C23": -0.79, "mean of all atoms": 0.04}, "gap_eV": {"r²SCAN+rVV10": 1.35, "HSE06-D3(BJ)": 1.76}, "band_edges_from_the_vacuum_eV": {"r²SCAN+rVV10": {"highest_filled": -5.28, "lowest_empty": -3.93}, "HSE06-D3(BJ)": {"highest_filled": -5.48, "lowest_empty": -3.72}}, "dipole_e_Å": -0.16, "positions_Å": "Sb7 7.96 4.12 24.53; Sb11 7.96 7.41 24.53; C23 7.81 5.77 22.97; Si38 6.08 5.77 22.07; Si39 9.37 5.77 21.87"}, {"state": "C in the third atomic layer (between the dimer rows)", "formula": "Si₂₀₇Sb₁₆CH₃₂", "forms_relaxed_by_dft": 2, "bonded_neighbours_Å": {"C38": "Si22 2.00, Si23 2.00, Si54 2.01, Si58 2.01"}, "loewdin_charges_e": {"C38": -0.77, "mean of all atoms": 0.04}, "gap_eV": {"r²SCAN+rVV10": 1.27, "HSE06-D3(BJ)": 1.7}, "band_edges_from_the_vacuum_eV": {"r²SCAN+rVV10": {"highest_filled": -5.31, "lowest_empty": -4.03}, "HSE06-D3(BJ)": {"highest_filled": -5.51, "lowest_empty": -3.81}}, "dipole_e_Å": -0.21, "positions_Å": "Si22 4.07 5.77 22.91; Si23 7.46 5.77 22.91; C38 5.77 5.77 21.85; Si54 5.77 4.09 20.74; Si58 5.77 7.44 20.74"}, {"state": "C in the third atomic layer (under a dimer row)", "formula": "Si₂₀₇Sb₁₆CH₃₂", "forms_relaxed_by_dft": 2, "bonded_neighbours_Å": {"C39": "Si23 1.96, Si24 1.96, Si59 1.98, Si55 1.98"}, "loewdin_charges_e": {"C39": -0.82, "mean of all atoms": 0.04}, "gap_eV": {"r²SCAN+rVV10": 1.35, "HSE06-D3(BJ)": 1.76}, "band_edges_from_the_vacuum_eV": {"r²SCAN+rVV10": {"highest_filled": -5.3, "lowest_empty": -3.94}, "HSE06-D3(BJ)": {"highest_filled": -5.5, "lowest_empty": -3.74}}, "dipole_e_Å": -0.19, "positions_Å": "Si23 8.07 5.77 22.91; Si24 11.15 5.77 22.91; C39 9.61 5.77 21.69; Si55 9.61 4.11 20.60; Si59 9.61 7.42 20.60"}, {"state": "C in the fourth atomic layer (between the dimer rows)", "formula": "Si₂₀₇Sb₁₆CH₃₂", "forms_relaxed_by_dft": 2, "bonded_neighbours_Å": {"C58": "Si42 2.01, Si38 2.01, Si74 2.02, Si75 2.02"}, "loewdin_charges_e": {"C58": -0.77, "mean of all atoms": 0.04}, "gap_eV": {"r²SCAN+rVV10": 1.34, "HSE06-D3(BJ)": 1.75}, "band_edges_from_the_vacuum_eV": {"r²SCAN+rVV10": {"highest_filled": -5.3, "lowest_empty": -3.96}, "HSE06-D3(BJ)": {"highest_filled": -5.5, "lowest_empty": -3.75}}, "dipole_e_Å": -0.2, "positions_Å": "Si38 5.77 6.06 21.73; Si42 5.77 9.31 21.73; C58 5.77 7.69 20.54; Si74 4.15 7.69 19.34; Si75 7.38 7.69 19.34"}, {"state": "C in the fourth atomic layer (under a dimer row)", "formula": "Si₂₀₇Sb₁₆CH₃₂", "forms_relaxed_by_dft": 2, "bonded_neighbours_Å": {"C59": "Si39 1.98, Si43 1.98, Si75 1.99, Si76 1.99"}, "loewdin_charges_e": {"C59": -0.8, "mean of all atoms": 0.04}, "gap_eV": {"r²SCAN+rVV10": 1.35, "HSE06-D3(BJ)": 1.75}, "band_edges_from_the_vacuum_eV": {"r²SCAN+rVV10": {"highest_filled": -5.29, "lowest_empty": -3.94}, "HSE06-D3(BJ)": {"highest_filled": -5.49, "lowest_empty": -3.73}}, "dipole_e_Å": -0.18, "positions_Å": "Si39 9.61 6.06 21.55; Si43 9.61 9.31 21.55; C59 9.61 7.69 20.41; Si75 7.93 7.69 19.34; Si76 11.29 7.69 19.34"}, {"state": "C in the sixth atomic layer", "formula": "Si₂₀₇Sb₁₆CH₃₂", "forms_relaxed_by_dft": 2, "bonded_neighbours_Å": {"C87": "Si102 2.00, Si71 2.01, Si75 2.01, Si103 2.02"}, "loewdin_charges_e": {"C87": -0.78, "mean of all atoms": 0.04}, "gap_eV": {"r²SCAN+rVV10": 1.33, "HSE06-D3(BJ)": 1.74}, "band_edges_from_the_vacuum_eV": {"r²SCAN+rVV10": {"highest_filled": -5.29, "lowest_empty": -3.96}, "HSE06-D3(BJ)": {"highest_filled": -5.49, "lowest_empty": -3.75}}, "dipole_e_Å": -0.2, "positions_Å": "Si71 7.66 4.12 18.96; Si75 7.66 7.41 18.96; C87 7.66 5.77 17.80; Si102 6.04 5.77 16.62; Si103 9.33 5.77 16.67"}, {"state": "C in the ninth atomic layer", "formula": "Si₂₀₇Sb₁₆CH₃₂", "forms_relaxed_by_dft": 2, "bonded_neighbours_Å": {"C139": "Si122 2.01, Si151 2.01, Si155 2.01, Si123 2.02"}, "loewdin_charges_e": {"C139": -0.77, "mean of all atoms": 0.04}, "gap_eV": {"r²SCAN+rVV10": 1.33, "HSE06-D3(BJ)": 1.75}, "band_edges_from_the_vacuum_eV": {"r²SCAN+rVV10": {"highest_filled": -5.29, "lowest_empty": -3.96}, "HSE06-D3(BJ)": {"highest_filled": -5.5, "lowest_empty": -3.75}}, "dipole_e_Å": -0.2, "positions_Å": "Si122 6.05 7.69 14.86; Si123 9.33 7.69 14.89; C139 7.69 7.69 13.72; Si151 7.69 6.04 12.56; Si155 7.69 9.34 12.56"}]}, "notes_on_the_results": {"doubts": ["As DFT relaxed the state “C in the second atomic layer”, Sb7–Sb11 formed, and Sb11–Si39 parted.", "The slab is bonded otherwise in the state “C in the second atomic layer” than in “C in the ninth atomic layer” (Sb7–Sb11 formed), so the energy between them includes that rebuilding."]}, "run_times": ["r²SCAN+rVV10 relaxation in our DFT code, with the learned potential PET-MAD choosing the steps, 16 runs (256 atoms): 266 to 541 s each on 16 vCPUs (AMD EPYC, Intel Xeon).", "r²SCAN+rVV10 single point in our DFT code, with a search for lower electronic states, 16 runs (256 atoms): 219 to 787 s each on 16 vCPUs (AMD EPYC, Intel Xeon).", "rev-vdW-DF2 single point in our DFT code, with a search for lower electronic states, 7 runs (256 atoms): 152 to 212 s each on 16 vCPUs (AMD EPYC).", "RPBE single point in our DFT code, with a search for lower electronic states, 7 runs (256 atoms): 124 to 296 s each on 16 vCPUs (AMD EPYC, Intel Xeon).", "HSE06-D3(BJ) single point in our DFT code, with a search for lower electronic states, 7 runs (256 atoms): 34 to 36 s each on one H200.", "ωB97M-V single point in our DFT code, with a search for lower electronic states, 7 runs (256 atoms): 147 to 156 s each on one H200."]}